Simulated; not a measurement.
{"formula": "BaAuF6", "space_group": "P-1", "property": "Mössbauer parameters", "of": {"nucleus": "197Au"}, "method": {"name": "r²SCAN", "program": "dft", "known_error": "Those of linear gold(I) were 11 to 38% too small, and those of square-planar gold(III) up to 1.9 mm/s off, most of all where the measured one is near zero. These runs use the DFT code's usual PAW data, as the ground state did."}, "notes": ["The hyperfine field rests on the calculated magnetic order, leaves out its orbital and dipolar parts, which can be as large, and isn't given as a value. It has hardly been tested at this nucleus, and may be several times off.", "Spin–orbit coupling is left out, which can move the gradients at and beside Au. In our tests it moved some heavy elements' by next to nothing, and Bi's in Bi₂Se₃ by over half.", "The gradients are those of the magnetic state, whose order, uneven filling of the orbitals or slight distortion can give a site a gradient or an asymmetry that the structure's symmetry forbids.", "The remaining notes are on the crystal's structure and ground state.", "r²SCAN can choose the wrong magnetic order, or give one to a crystal that really has none."], "caution": "The crystal's structure or ground state is in some doubt; see the notes after the results.", "structure": {"cell": {"a": 4.681, "b": 5.037, "c": 5.121, "alpha": 95.88, "beta": 98.38, "gamma": 98.03}, "sites": [["Ba", "1a", 0, 0, 0], ["Au", "1h", 0.5, 0.5, 0.5], ["F", "2i", 0.1543, 0.56, 0.2688], ["F", "2i", 0.269, 0.1654, 0.5564], ["F", "2i", 0.4367, 0.7462, 0.851]], "relaxed_in": "r²SCAN", "starting_structure": "a calculated one from the Alexandria database"}, "values": {"sites": {"Au": {"isomer_shift_mm_per_s": null, "quadrupole_splitting_mm_per_s": -2.63, "Vzz_1e21_V_per_m2": -24.7, "asymmetry": 0.12, "Vzz_axis": "towards a neighbouring F", "contact_hyperfine_field_T": null}}}, "ground_state": {"method": "r²SCAN", "program": "dft", "energy_above_hull_meV_per_atom": 22, "magnetic_order": "antiferromagnetic"}, "notes_on_the_results": {"notes": ["The parameters are for atoms at rest. Velocities are for the γ ray of 77.3 keV. The splitting has the sign of eQVzz, for the ground level's tabulated quadrupole moment Q of +547 mb (Stone, IAEA, INDC(NDS)-0833, 2021).", "At Au the isomer shift comes out as −1.32 mm/s.", "At Au the calculation gives a contact hyperfine field of size 39.2 T.", "By Löwdin's projections in the DFT code, Au's d orbitals hold 8.54 electrons, and dxy + dx²−y² − (dxz + dyz)/2 − dz² is −0.48, with z along the axis of Vzz. These counts move charge from anions to cations, so they compare only between sites with like neighbours, and to about 0.03 electron. A positive imbalance makes Vzz more positive, but uneven p orbitals, which aren't counted, often outweigh it.", "The isomer shift is against a source in Pt, from the density at the nucleus by a straight line that is fitted to the measured shifts of 12 sites. It misses those by nearly a fifth of their range, so the shift isn't given as a value.", "The remaining notes are on the crystal's structure and ground state.", "The crystal's relaxation began in space group R-3 with 8 atoms in the primitive cell, and didn't keep that symmetry.", "Without a U, the gap in r²SCAN of a compound with moments on an open d shell can be several times too narrow."]}, "run_times": {"this_property": ["r²SCAN single point with electric field gradients (16 atoms, 168 k-points, spin-polarised): 20 s on 16 vCPUs (Intel Xeon).", "r²SCAN single point (16 atoms, 168 k-points, spin-polarised): 49 s on 16 vCPUs (Intel Xeon).", "Together these used 18 vCPU-minutes."]}}